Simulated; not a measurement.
{"material": "Zn0.67Mg0.33O with Sr on 16.7% of the cation sites, stress-free", "series": ["Zn0.67Mg0.33O with 8 X on cation sites, in a cell of 48 formula units, stress-free: the element X changes", "Zn0.67Mg0.33O with n Sr on cation sites, in a cell of 48 formula units, stress-free: the number n changes"], "method": "Plane-wave PAW DFT in our DFT code, with static nuclei, in a neutral periodic cell of 48 formula units, Zn24Mg16Sr8O48. Structures were searched with the learned potential PET-MAD, which also proposed the steps, and relaxed on r²SCAN+rVV10's forces at the k-point (¼, ¼, ¼). Values in r²SCAN, PBEsol and LDA are each relaxed again in that functional, on its own lattice, and HSE06's are single points on the r²SCAN+rVV10 structures. Energies, gaps and charges are taken on four k-points that include Γ, after a search for lower electronic states, which also tries spin in the main method, and in the others if the gap is narrow. A gap is between the last filled and the first empty level there, a defect's included. The smooth cutoff is centred at 570 eV, or 510 eV in HSE06. The cell's size and c/a are free, and it keeps its hexagonal shape. The cations are in one fixed quasi-random arrangement. Coordinations are Hoppe's effective ones, with their weighted bond lengths. The dopants' and vacancies' sites aren't searched again in the reversed state, so it can differ in energy. Uniform reversal is a climbing elastic band on which the columns of atoms along c are held in step. The atoms are otherwise free. A barrier is its top over the starting state. That top wasn't tested for a second unstable direction, so a lower way may lie beside it. The polarisation is half the charge that a reversal moves along c, by Berry phases. Those phases, and the images' and the reversed state's energies, are at (¼, ¼, ¼). The steepest slope is the field along c at which the band's own path would run downhill throughout. Nothing is relaxed in a field, so it only estimates the intrinsic coercive field. Real films switch by nuclei and moving walls, at lower fields. The free path holds no atoms, and its barrier depends on the cell's size. It was searched with PET-MAD, on which its way between the saddles rests. The other methods have only the saddle that is highest in the main one.", "known_errors": ["The checks against measurements give mean differences, for r²SCAN+rVV10 unless another method is named. Our marks were set beforehand. A value's is in brackets, and changes between compositions or stresses have to be within 50% of their size, with 80% going the right way.", "The polarisation, against the remanent one of AlScN, AlBN, AlYN, AlGdN, GaScN and ZnMgO films: 7% off on 15 values (mark 10%); the changes are 37% off; 6 of 6 go the right way. This met our marks.", "The steepest slope of a uniform reversal's energy against its polarisation, in stress-free cells, against alloy films' coercive fields: 4.0 times as large on 9 values (mark 50%). This missed our marks. In clamped AlScN it's 6 times. Films switch by nuclei and moving walls.", "That slope's relative changes, against those of coercive fields: the changes are 39% off; 12 of 14 go the right way. This met our marks.", "Barriers have no measured values. Other dopants weren't checked, nor the effects of vacancies.", "VASP's r²SCAN+rVV10 differs by 1% on 6 barriers (of 228 meV per formula unit on average).", "In undoped crystals, on 24 barriers (of 409 meV per formula unit on average), the differences from the RPA are 3% for r²SCAN+rVV10, 4% for r²SCAN, 8% for PBEsol, 4% for LDA and 2% for HSE06.", "The free path is searched twice, the second time harder, and the lower sound one is kept. ", "Our DFT code warns that the Berry phases' mesh is coarse, but 2×2×4 k-points changed 7 polarisations by 0.2% at most.", "Another quasi-random arrangement of the dopants changed 12 uniform barriers by 4% on average, and 19 meV per formula unit at most."], "starting_state": {"r²SCAN+rVV10": {"a_A": 3.362, "c_A": 5.245, "c_over_a": 1.56, "mean_u": 0.3904, "least_and_most_buckling_of_a_column_A": [0.39, 0.67], "volume_per_cation_site_A3": 25.67, "by_element": {"Zn": {"coordination": 4.0, "bond_A": 1.986, "bader_charge_e": 1.25}, "Mg": {"coordination": 4.0, "bond_A": 1.988, "bader_charge_e": 1.73}, "Sr": {"coordination": 4.2, "bond_A": 2.353, "bader_charge_e": 1.53}, "O": {"coordination": 3.6, "bond_A": 2.002, "bader_charge_e": -1.46}}}, "gap_eV": {"r²SCAN+rVV10": 2.27, "HSE06": 3.47}}, "uniform_reversal": {"by the layered hexagonal structure": {"motion": "Each buckled layer flattens, and buckles the other way.", "barrier_meV_per_formula_unit": {"r²SCAN+rVV10": 64.5, "r²SCAN": 72.3, "PBEsol": 65.6, "LDA": 62.6, "HSE06": 79.6}, "polarisation_uC_per_cm2": {"r²SCAN+rVV10": 71.5, "r²SCAN": 71.2, "PBEsol": 71.5, "LDA": 73.3}, "steepest_slope_as_a_field_there_and_back_MV_per_cm": {"r²SCAN+rVV10": [11.6, 12.9], "r²SCAN": [12.8, 14.2], "PBEsol": [11.5, 13.0], "LDA": [11.5, 12.8]}, "reversed_state's_energy_meV_per_formula_unit": {"r²SCAN+rVV10": -5.5, "r²SCAN": -5.5, "PBEsol": -5.3, "LDA": -5.5}, "r²SCAN+rVV10": {"anions'_mean_travel_against_the_cations_A": 1.139, "effective_charge_of_an_anion_over_that_travel_e": -2.01, "images": {"charge_switched_uC_per_cm2": [0.0, 4.2, 10.4, 19.2, 31.3, 47.5, 67.9, 91.0, 108.2, 121.2, 130.7, 137.7, 143.0], "energy_meV_per_formula_unit": [0.0, 4.0, 15.1, 31.0, 48.2, 61.0, 64.6, 62.0, 50.5, 32.1, 13.4, -0.4, -5.5], "largest_force_left_eV_per_A": 0.03}}, "top": {"r²SCAN+rVV10": {"a_A": 3.562, "c_A": 4.515, "c_over_a": 1.267, "mean_u": 0.4944, "least_and_most_buckling_of_a_column_A": [0.0, 0.05], "volume_per_cation_site_A3": 24.81, "by_element": {"Zn": {"coordination": 4.2, "bond_A": 2.034, "bader_charge_e": 1.27}, "Mg": {"coordination": 4.5, "bond_A": 2.045, "bader_charge_e": 1.74}, "Sr": {"coordination": 4.9, "bond_A": 2.36, "bader_charge_e": 1.51}, "O": {"coordination": 4.1, "bond_A": 2.061, "bader_charge_e": -1.47}}}, "gap_eV": {"r²SCAN+rVV10": 2.11, "HSE06": 3.29}}}}, "lowest_free_path_found": {"search": "PET-MAD relaxed 10 paths, towards 1 reversed state. The one that was kept, by its r²SCAN+rVV10 top, began as the route by the layered hexagonal structure, taken by single columns. It has 20 high summits in PET-MAD, of which r²SCAN+rVV10 refined 1.", "barrier_meV_per_formula_unit": {"r²SCAN+rVV10": 32.6, "r²SCAN": 28.8, "PBEsol": 28.9, "LDA": 33.0, "HSE06": 25.1}, "r²SCAN+rVV10": {"barrier_eV_per_cell": 1.56, "barrier_over_the_lowest_uniform_one": 0.51, "columns_at_the_top": {"under a fifth of the way": 8, "on their way": 1, "over four fifths of the way": 15}}, "top": {"r²SCAN+rVV10": {"a_A": 3.379, "c_A": 5.282, "c_over_a": 1.563, "mean_u": 0.5326, "least_and_most_buckling_of_a_column_A": [-0.72, 0.68], "volume_per_cation_site_A3": 26.12, "by_element": {"Zn": {"coordination": 3.9, "bond_A": 1.98, "bader_charge_e": 1.25}, "Mg": {"coordination": 4.0, "bond_A": 1.985, "bader_charge_e": 1.73}, "Sr": {"coordination": 4.4, "bond_A": 2.375, "bader_charge_e": 1.54}, "O": {"coordination": 3.6, "bond_A": 1.997, "bader_charge_e": -1.46}}}, "gap_eV": {"r²SCAN+rVV10": 2.23, "HSE06": 3.45}}}, "changes": {"from": "ZnO with Mg on 33.3% of the cation sites, stress-free", "the barrier to uniform reversal by the layered hexagonal structure, in meV per formula unit": {"r²SCAN+rVV10": 13.3, "r²SCAN": 12.5, "PBEsol": 6.3, "LDA": 6.2, "HSE06": 9.6, "methods_agree_on_the_sign": "yes"}, "the barrier on the lowest free path found, in meV per formula unit": {"r²SCAN+rVV10": -18.5, "r²SCAN": -31.0, "PBEsol": -30.4, "LDA": -23.3, "HSE06": -44.9, "methods_agree_on_the_sign": "yes", "note": "The two paths differ in kind, as only one has its rows in step at its top."}, "the polarisation that reverses by the layered hexagonal structure, in μC/cm²": {"r²SCAN+rVV10": -11.0, "r²SCAN": -11.0, "PBEsol": -11.1, "LDA": -11.6, "methods_agree_on_the_sign": "yes"}}, "r²SCAN+rVV10_structure_at_the_top_by_the_layered_hexagonal_structure": {"cell_A": [[10.687, 0.0, 0.0], [0.0, 12.34, 0.0], [0.0, 0.0, 9.03]], "fractional_positions": {"Zn": "0.0029 0.9943 0.9771; 0.1714 0.2411 0.9785; 0.0013 0.1559 0.2141; 0.0057 0.9956 0.4733; 0.0042 0.1486 0.7318; 0.1678 0.9200 0.2220; 0.0119 0.5036 0.4717; 0.0041 0.6776 0.7404; 0.1679 0.9171 0.7296; 0.3401 0.1616 0.2140; 0.4921 0.4117 0.2294; 0.4963 0.2520 0.4730; 0.3374 0.5067 0.9808; 0.4907 0.7603 0.9803; 0.4939 0.9183 0.2167; 0.4841 0.7512 0.4660; 0.4920 0.9217 0.7337; 0.8410 0.2352 0.9841; 0.6628 0.1776 0.2101; 0.8390 0.2409 0.4575; 0.6610 0.1702 0.7394; 0.8268 0.9303 0.2180; 0.6543 0.4893 0.4619; 0.8333 0.9307 0.7378", "Mg": "0.1756 0.4176 0.2151; 0.0077 0.4989 0.9792; 0.1689 0.7564 0.9690; 0.1743 0.7565 0.4842; 0.3282 0.9974 0.9782; 0.4912 0.2480 0.9719; 0.3300 0.9916 0.4730; 0.3399 0.1540 0.7351; 0.4926 0.4089 0.7092; 0.3349 0.6728 0.2183; 0.3395 0.5134 0.4612; 0.3298 0.6735 0.7275; 0.6606 0.0065 0.9783; 0.8487 0.4033 0.2267; 0.8267 0.7665 0.9763; 0.6500 0.6761 0.2203", "Sr": "0.1732 0.2421 0.4681; 0.1827 0.4176 0.7264; 0.9986 0.6729 0.2261; 0.6524 0.0200 0.4761; 0.8448 0.3926 0.7136; 0.6658 0.4888 0.9762; 0.8295 0.7530 0.4802; 0.6498 0.6671 0.7217", "O": "0.0019 0.9927 0.2165; 0.1763 0.2454 0.2046; 0.9866 0.1526 0.4572; 0.1758 0.4342 0.4508; 0.0044 0.9914 0.7290; 0.1672 0.2228 0.7373; 0.0056 0.1585 0.9845; 0.1772 0.4184 0.9883; 0.0072 0.4863 0.2048; 0.1864 0.7640 0.2181; 0.0235 0.6619 0.4889; 0.1656 0.9181 0.4747; 0.0031 0.5193 0.7404; 0.1708 0.7558 0.7285; 0.0000 0.6756 0.9672; 0.1674 0.9177 0.9713; 0.3288 0.0028 0.2207; 0.4944 0.2510 0.2068; 0.3632 0.1477 0.4793; 0.4831 0.4094 0.4707; 0.3301 0.9959 0.7244; 0.4964 0.2456 0.7329; 0.3370 0.1578 0.9648; 0.4734 0.4058 0.9603; 0.3419 0.5081 0.2275; 0.4903 0.7565 0.2104; 0.3278 0.6722 0.4670; 0.4802 0.9050 0.4627; 0.3616 0.5199 0.7067; 0.4727 0.7684 0.7296; 0.3284 0.6669 0.9733; 0.4940 0.9233 0.9821; 0.6587 0.0108 0.2053; 0.8357 0.2391 0.2161; 0.6661 0.2075 0.4677; 0.8599 0.4093 0.4488; 0.6562 0.0018 0.7449; 0.8367 0.2045 0.7221; 0.6631 0.1751 0.9754; 0.8585 0.3966 0.9838; 0.6673 0.4867 0.2394; 0.8058 0.7692 0.2090; 0.6349 0.6571 0.4468; 0.8428 0.9349 0.4718; 0.6546 0.4785 0.6943; 0.8418 0.7681 0.7472; 0.6588 0.6815 0.9876; 0.8299 0.9310 0.9759"}}, "run_times": ["one route's r²SCAN+rVV10 relaxations and elastic bands in our DFT code, with starts and steps from PET-MAD (96 atoms): 883 s on 8 vCPUs (AMD EPYC 9755).", "a search for paths with PET-MAD, and its r²SCAN+rVV10 saddles in our DFT code, 2 runs (96 atoms): 2,735 to 4,651 s each on 16 vCPUs (AMD EPYC 9755, Intel Xeon 6975P-C).", "r²SCAN+rVV10 single points in our DFT code, with a search for lower electronic states and Bader charges (96 atoms): 638 s on 8 vCPUs (AMD EPYC 9755).", "the phases, bands and saddle relaxed again in r²SCAN, in our DFT code, with steps from PET-MAD (96 atoms): 757 s on 8 vCPUs (AMD EPYC 9755).", "r²SCAN single points in our DFT code, with a search for lower electronic states (96 atoms): 157 s on 8 vCPUs (AMD EPYC 9755).", "the phases, bands and saddle relaxed again in PBEsol, in our DFT code, with steps from PET-MAD (96 atoms): 698 s on 8 vCPUs (AMD EPYC 9755).", "PBEsol single points in our DFT code, with a search for lower electronic states (96 atoms): 141 s on 8 vCPUs (AMD EPYC 9755).", "the phases, bands and saddle relaxed again in LDA, in our DFT code, with steps from PET-MAD (96 atoms): 396 s on 8 vCPUs (AMD EPYC 9755).", "LDA single points in our DFT code, with a search for lower electronic states (96 atoms): 150 s on 8 vCPUs (AMD EPYC 9755).", "HSE06 single points in our DFT code, with a search for lower electronic states (96 atoms): 43 s on one H100.", "r²SCAN+rVV10 single points in our DFT code, with a search for lower electronic states and Berry phases (96 atoms): 202 s on 8 vCPUs (AMD EPYC 9755).", "r²SCAN single points in our DFT code, with a search for lower electronic states and Berry phases (96 atoms): 286 s on 8 vCPUs (AMD EPYC 9755).", "PBEsol single points in our DFT code, with a search for lower electronic states and Berry phases (96 atoms): 204 s on 8 vCPUs (AMD EPYC 9755).", "LDA single points in our DFT code, with a search for lower electronic states and Berry phases (96 atoms): 153 s on 8 vCPUs (AMD EPYC 9755)."]}